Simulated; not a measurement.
{"formula": "FeBe5", "space_group": "F-43m", "property": "magnetic moments under pressure", "method": {"name": "r²SCAN, from cells of slightly less and more volume with the shape and atoms relaxed, at 0 K", "program": "dft", "known_error": "In our tests of r²SCAN on three strongly magnetic metals, the net moment's fall with pressure was within 12% of the measured one in two of them, but three times too small in YFe₂, and in 29 crystals whose d ln m/d ln V was 1 or more, another meta-GGA found no magnetic order in half, and typically differed by a factor of two in the rest."}, "notes": ["The remaining notes are on the crystal's structure and ground state.", "A real form can lie above another if it is made at high pressure or temperature. DFT can also misrank two forms, as r²SCAN puts rutile above anatase, and hcp Co above bcc.", "r²SCAN puts the magnetic metals Cr, Fe and Co too low in energy beside many of their compounds, so one that has been made can seem unstable, most of all where that element is among its competing phases.", "r²SCAN can give a metal moments that are too large, or that the real one lacks, and can choose the wrong order."], "caution": "The crystal's structure or ground state is in some doubt; see the notes after the results.", "structure": {"cell": {"a": 5.871}, "sites": [["Fe", "4a", 0, 0, 0], ["Be", "4c", 0.25, 0.25, 0.25], ["Be", "16e", 0.6256, 0.6256, 0.6256]], "relaxed_in": "r²SCAN", "starting_structure": "a calculated one from the Materials Project"}, "values": {"log_moment_slope_with_log_volume": 1.06, "hydrostatic_bulk_modulus_GPa": 127}, "ground_state": {"method": "r²SCAN", "program": "dft", "energy_above_hull_meV_per_atom": 77, "magnetic_order": "antiferromagnetic"}, "notes_on_the_results": {"notes": ["With 2% less and more volume (steps of 0.02 in ln V), and the shape and atoms relaxed, in the same magnetic order, the pressure changes by +2.62 and −2.45 GPa, which is a bulk modulus of 127 GPa.", "The integral of the spin density's size, which is 0.46 μB per atom, changes by −2.19% when squeezed and by +2.07% when stretched, so d ln m/d ln V is 1.06.", "The remaining notes are on the crystal's structure and ground state.", "Another structure of this formula, one from Alexandria in space group Cmmm, lies 29 meV per atom below the crystal.", "In its magnetic order, a distortion strains the crystal by up to 0.3% and shifts atoms by up to 0.02 Å, which is averaged out in the structure that is given."]}, "run_times": {"this_property": ["r²SCAN relaxation in a fixed cell, 5 runs (24 atoms, 432 k-points, spin-polarised): from 16 s (1 step) to 28 s (4 steps) on 16 vCPUs (AMD EPYC), summing to 1.9 min."]}}